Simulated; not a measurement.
{"formula": "MgGeN2", "space_group": "I-42d", "property": "self-trapping of a carrier as a small polaron", "of": {"carrier": "electron"}, "method": {"name": "r²SCAN supercell at one k-point, searched from several distortions in PBEsol, with the carrier's self-interaction avoided by taking its energy from an orbital of the distorted, neutral cell and its forces from a run with a twentieth of it", "program": "VASP 6.6.1, with our DFT code for the permittivities", "known_error": "In 34 cases in oxides and halides, of which only three were free holes, it agreed with measurement on whether a carrier traps itself."}, "notes": ["A starting distortion around a single atom was calculated for Ge and Mg, and for no other element.", "The remaining notes are on the crystal's structure and ground state.", "The gap in r²SCAN is typically 20 to 30% too narrow, by our tests."], "values": {"trapping_energy_eV": 0.0}, "structure": {"cell": {"a": 4.681, "c": 8.559}, "sites": [["Mg", "4a", 0, 0, 0], ["Ge", "4b", 0, 0, 0.5], ["N", "8d", 0.2889, 0.25, 0.125]], "relaxed_in": "r²SCAN", "starting_structure": "a calculated one from the Alexandria database"}, "ground_state": {"method": "r²SCAN", "program": "our DFT code", "energy_above_hull_meV_per_atom": 27, "magnetic_order": "none"}, "notes_on_the_results": {"notes": ["The supercell has 80 atoms, and its images lie 9.8 Å apart. In that cell, at one mean-value k-point, away from Γ, VASP relaxed three starting distortions with PBEsol, in which none bound the electron, and then the likeliest of them with r²SCAN. In r²SCAN, at that k-point, the undistorted cell's lowest empty orbital is 71% on N, 22% on Ge and 8% on Mg, counting only what lies within spheres about the atoms, which would miss much of it if it is s-like.", "No self-trapped electron was found. From the likeliest starting structure it spread too far to count as localised in both functionals, even when the forces that it exerts on the atoms were artificially increased. So the trapping energy is given as 0. A large polaron, wider than the cell, isn't ruled out.", "The remaining notes are on the crystal's structure and ground state.", "The crystal lies 27 meV per atom above another structure of this formula, one from the Materials Project in space group Pna2_1."]}, "run_times": {"this_property": ["Our DFT code, r²SCAN single point (8 atoms, 5×5×5 k-mesh): 5 s on 4 vCPUs (AMD EPYC).", "Our DFT code, r²SCAN DFPT Γ-point phonons, permittivity and Born charges with their ground state (8 atoms, 5×5×5 k-mesh, further k-points of its own for the field's response): 35 s on 4 vCPUs (AMD EPYC)."]}}